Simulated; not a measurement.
{"formula": "Sc2Ru3Al", "space_group": "P6_3/mmc", "property": "electric field gradients and quadrupole couplings", "method": {"name": "r²SCAN", "program": "dft", "known_error": "In our tests on 74 crystals, none a known magnet or with a U, 83 quadrupole couplings lay typically 10% from the measured ones, but small ones can be far off, and in four salts with nearly degenerate d orbitals Fe's Mössbauer splittings were mostly 1.6 to 3 times too large."}, "notes": ["The gradients are for atoms at rest. Vzz is the tensor's principal value of largest size. A coupling is the size of eQVzz/h, for the isotope's tabulated quadrupole moment Q (Stone, IAEA, INDC(NDS)-0833, 2021).", "The gradients are those of the magnetic state, whose order, uneven filling of the orbitals or slight distortion can give a site a gradient or an asymmetry that the structure's symmetry forbids. Where it makes a site's atoms differ, the largest is given. An NQR line leaves out the hyperfine field of that order, which would split it.", "The remaining notes are on the crystal's structure and ground state.", "r²SCAN can give a metal moments that are too large, or that the real one lacks, and can choose the wrong order."], "caution": "Some of these results are doubtful; see the notes after them.", "structure": {"cell": {"a": 5.275, "c": 8.156}, "sites": [["Sc", "4f", "1/3", "2/3", 0.0658], ["Ru", "6h", 0.8281, 0.6562, 0.25], ["Al", "2a", 0, 0, 0]], "relaxed_in": "r²SCAN", "starting_structure": "a guess, made by putting other elements into a known structure and scaling its cell"}, "values": {"sites": {"Sc": {"Vzz_1e21_V_per_m2": 0.09, "asymmetry": 0.0, "isotope": "45Sc", "quadrupole_coupling_size_MHz": 0.498, "highest_NQR_line_MHz": 0.107}, "Ru": {"Vzz_1e21_V_per_m2": -6.59, "asymmetry": 0.78, "isotope": "101Ru", "quadrupole_coupling_size_MHz": 73.3, "highest_NQR_line_MHz": 20.1}, "Al": {"Vzz_1e21_V_per_m2": -2.47, "asymmetry": 0.0, "Vzz_axis": "along c", "isotope": "27Al", "quadrupole_coupling_size_MHz": 8.76, "highest_NQR_line_MHz": 2.63}}}, "ground_state": {"method": "r²SCAN", "program": "dft", "energy_above_hull_meV_per_atom": 77, "magnetic_order": "ferromagnetic"}, "notes_on_the_results": {"notes": ["By Löwdin's projections, Al's p orbital along the axis of Vzz holds 0.82 electrons, and the two across it 0.82 each on average. These counts move charge from anions to cations, so they compare only between sites with like neighbours, and to about 0.03 electron. In our tests an imbalance of under 0.2 electron followed the gradient poorly.", "At Sc and Ru, a coarser mesh of k-points may change the gradient by up to a quarter, or by 0.04 × 10²¹ V/m² where it is small.", "The remaining notes are on the crystal's structure and ground state.", "The ground state leaves out spin–orbit coupling, which is strong on Ru, and can change or remove the moments, and with them the order and any gap."]}, "run_times": {"this_property": ["r²SCAN single point with electric field gradients, 2 runs (12 atoms, spin-polarised): 17 s (600 k-points) and 49 s (1,152 k-points) on 16 vCPUs (Intel Xeon).", "r²SCAN single point (12 atoms, 600 k-points, spin-polarised): 25 s on 16 vCPUs (Intel Xeon).", "Together these used 24 vCPU-minutes."]}}